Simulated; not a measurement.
{"formula": "Ni7InSb2", "space_group": "I4/mmm", "property": "optical response and colour of a metal", "method": {"name": "r²SCAN", "program": "dft", "known_error": "In our tests on 21 metals, its reflectance near 633 nm missed the measured one by 4 percentage points in the median, but by 19 to 28 in copper, TiN and AuAl₂, and in an earlier test by 38 in VN."}, "notes": ["The spectrum is that of independent particles, without local fields or spin–orbit coupling. The free electrons' damping isn't calculated, but taken as 0.1 eV. The transitions between bands are smeared by 0.1 eV, and their lifetimes, which would smooth peaks and dips, are left out.", "A reflectance is a flat surface's at normal incidence, and the colour is that of its mirror reflection in daylight. They and ε are means over polarisations. The film is free-standing and has that mean ε, and the sunlight is AM1.5G. The sphere is far smaller than the wavelength, and a value for a range is a mean over photon energy.", "The lowest plasmon is taken as the first energy at which ε₁ rises through zero with an ε₂ under 2, or under 5 if that zero is sharp. The strongest peak of energy loss can lie far higher. Over 8 eV ε₁ often grazes zero, so the plasmon can be many eV wide, and another zero could have counted. Its energy hasn't been tested against measurement."], "structure": {"cell": {"a": 3.688, "c": 21.194}, "sites": [["Ni", "2a", 0, 0, 0], ["Ni", "4d", 0, 0.5, 0.25], ["Ni", "8g", 0, 0.5, 0.0869], ["In", "2b", 0, 0, 0.5], ["Sb", "4e", 0, 0, 0.168]], "relaxed_in": "r²SCAN", "starting_structure": "a calculated one from the Alexandria database"}, "values": {"unscreened_plasma_energy_of_free_electrons_eV": 4.2, "least_unscreened_plasma_energy_over_polarisations_eV": 3.87, "polarisation_of_plasmon_and_onset": "along c", "lowest_plasmon_eV": 16.37, "interband_onset_eV": null, "reflectance_percent": {"450 nm": 49, "550 nm": 61, "633 nm": 66, "650 nm": 67}, "permittivity_at_633_nm": {"ε1": -11, "ε2": 16}, "interband_ε2": {"0.5 eV": 66, "0.75 eV": 76, "1 eV": 55, "1.25 eV": 39, "1.5 eV": 27, "2 eV": 15, "3 eV": 9.4, "5 eV": 7.0}, "plasmonic_quality_−ε1/ε2_at_633_nm": 0.68, "colour_CIELAB": {"L*": 82, "a*": 2, "b*": 11, "C*": 11}, "sunlight_absorbed_by_an_opaque_piece_percent": 35, "daylight_through_a_10_nm_film_percent": 32, "width_of_hyperbolic_range_eV": 0.0, "absorption_of_a_small_sphere_in_water_um2_per_um3": {"400 to 700 nm": 22, "700 to 1350 nm": 3.7}, "mean_interband_ε2_from_800_to_2500_nm": 54}, "ground_state": {"method": "r²SCAN", "program": "dft", "energy_above_hull_meV_per_atom": 116, "magnetic_order": "none"}, "notes_on_the_results": {"notes": ["The free electrons' plasma energy is 4.20 eV (3.9 across c and 4.8 along c). The plasmon is given for light polarised along c, where the crystal conducts best. That polarisation's ε₁ first rises through zero at 0.55 eV, but with an ε₂ of 117 that is too damped to count as a plasmon. The lowest zero that is sharp, or has little loss, is the plasmon at 16.37 eV.", "For light polarised along c, the ε₂ of the transitions between bands is already over 1 at 0.3 eV, the lowest energy that is looked at, so no onset is given. A clear window, in which it stays under 1 just above the plasmon, is looked for only where the plasmon lies under 5 eV.", "At 633 nm, depending on the polarisation, it reflects 64% across c and 70% along c, a contrast of 6 points.", "The absorption of a small sphere of it in water has no strong, clear peak between 0.5 and 5 eV, but rises to 68 μm² per μm³ by 5 eV. The sphere's plasmon needs ε₁ near −3.5 and a small ε₂.", "From 3.33 eV to 4.18 eV, ε₁ is negative for one polarisation and positive for another, and that is the widest of several such stretches. But to count as hyperbolic it has to be larger in size than ε₂ in both, and no such range is 0.05 eV wide. Within that stretch it comes nearest at 3.88 eV, where ε is 2.7 + 8.7i across c and −3.8 + 8.2i along c."]}, "run_times": {"this_property": ["r²SCAN single point with independent-particle optics (10 atoms, 400 k-points, 100-point k-mesh for the optics, 166 bands, k·p interpolation between the k-points): 3.5 min on 4 vCPUs (Intel Xeon)."]}}